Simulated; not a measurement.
{"formula": "LaCoF5", "space_group": "C2/c", "property": "band gap", "method": {"name": "HSE06, without phonons or spin–orbit coupling", "program": "dft", "known_error": "In our tests on 44 magnetic insulators of 3d metals, HSE06 missed the measured gap, mostly an edge of absorption, by 0.7 eV on average, and was usually too wide."}, "notes": ["Excitations within a partly filled d shell can absorb light far below this gap.", "Coordinates of k are in the reciprocal axes of the conventional cell.", "The remaining notes are on the crystal's structure and ground state.", "r²SCAN+U can choose the wrong magnetic order, or give one to a crystal that really has none."], "values": {"band_gap_eV": 5.14, "gap_type": "indirect, but nearly direct", "valence_top_at": "zone-boundary point k = (1, 0, 0)", "conduction_bottom_at": "zone-boundary point k = (0.5, 0.5, −0.5)", "least_direct_gap_eV": 5.15, "least_direct_gap_at": "zone-boundary point k = (0.5, 0.5, 0)", "sizes_of_the_largest_moments_within_atomic_spheres_μB": {"Co": 2.63}}, "structure": {"cell": {"a": 9.355, "b": 6.788, "c": 7.965, "beta": 114.84}, "sites": [["La", "4e", 0, 0.444, 0.25], ["Co", "4a", 0, 0, 0], ["F", "4e", 0, 0.0894, 0.25], ["F", "8f", 0.01, 0.3043, 0.9695], ["F", "8f", 0.2322, 0.0222, 0.6201]], "relaxed_in": "r²SCAN+U (U = 2.3 eV on Co)", "starting_structure": "a calculated one from the Alexandria database"}, "ground_state": {"method": "r²SCAN+U", "program": "dft", "energy_above_hull_meV_per_atom": 106, "band_gap_eV": 3.97, "magnetic_order": "antiferromagnetic"}, "run_times": {"this_property": ["HSE06 single point with band energies (14 atoms, 30 k-points, bands at 4 k-points, spin-polarised): 68 s on 16 vCPUs (AMD EPYC)."]}}